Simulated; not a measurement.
{"material": "amorphous Ti₀.₈Si₀.₂O₂ on 4H-SiC", "family": "amorphous insulators on GaN and silicon carbide", "design": {"channel": "4H-SiC", "host": "Ti", "guest": "Si", "share": 0.2, "nitrogen": 0}, "what": "one periodic stack of amorphous Ti₀.₈Si₀.₂O₂ and 4H-SiC(0001), with two interfaces", "formula": "Ti28C120H24O82Si127", "method": "Quenched from the melt with the learned potential PET-MAD, and partly relaxed in r²SCAN with the channel's inner planes held. The barriers use this stack's line-up, HSE06 edges for the channel, and dielectric-dependent PBE0 edges for the vibrating glass. The channel is two mirrored halves, whose backs are capped with hydrogen and face each other across a gap.", "check_against_measurements": {"summary": "Barriers for holes were compared with 18 photoemission values from three groups, mostly of simple oxides on GaN. A change of insulator within one group's values was 0.63 eV off, against 1.03 eV for predicting no change, but among the metal oxides alone it was hardly better than predicting no change. Barriers for electrons failed the same check (1.6 eV off, no better than no change), and oxynitrides, the interface's own dipole and the other properties are unchecked.", "properties": {"barrier for holes": {"bar": "missed, with an error in a change of 0.63 eV, where 0.5 was allowed and predicting no change gives 1.03", "least_change_taken_as_resolved": "0.65 eV"}}, "failed": {"barrier for electrons": "an error in a change of 1.63 eV, against a bar of 0.50 and 1.60 for predicting no change"}}, "caveats": ["The hybrid's gaps of these glasses can miss those of real films by about 2 eV either way. Silica's is 9.9 eV against a measured 8.9 (Afanas'ev and Stesmans, 2000), and MgO's barriers on GaN are 2.3 eV for holes and 0.1 for electrons, against a measured 1.2 and 2.8 (Supardan and colleagues, 2019)."], "caution": "Some of these results are doubtful; see the notes after them.", "quench_ps": 14.1, "barriers_ev": {"electrons": -0.267, "holes": 2.384}, "r2scan_gap_at_one_k_point_ev": 1.66, "largest_force_left_ev_angstrom": 0.16, "structure_from_learned_potential": {"lattice_angstrom": [[9.228, 5.328, 0.0], [-9.228, 5.328, 0.0], [0.0, 0.0, 44.869]], "sites_fractional": [["Si", 0.9956, 0.5025, 0.6114], ["Si", 0.1703, 0.8355, 0.6119], ["Si", 0.0001, 0.0045, 0.6114], ["Si", 0.1652, 0.3328, 0.6119], ["Si", 0.3319, 0.6649, 0.612], ["Si", 0.3359, 0.1703, 0.6101], ["Si", 0.4958, 0.5, 0.6118], ["Si", 0.6654, 0.8362, 0.6109], ["Si", 0.4986, 0.0011, 0.6105], ["Si", 0.6678, 0.3393, 0.6099], ["Si", 0.8332, 0.6696, 0.6092], ["Si", 0.832, 0.168, 0.61], ["C", 0.1657, 0.6667, 0.5979], ["C", 0.3338, 0.002, 0.5968], ["C", 0.1672, 0.1684, 0.5971], ["C", 0.3302, 0.4991, 0.5971], ["C", 0.4975, 0.8333, 0.5971], ["C", 0.5008, 0.337, 0.5966], ["C", 0.6641, 0.6685, 0.5976], ["C", 0.8328, 0.0012, 0.5965], ["C", 0.6654, 0.1689, 0.5972], ["C", 0.8333, 0.503, 0.5951], ["C", 0.0027, 0.8379, 0.5981], ["C", 0.9994, 0.3357, 0.5978], ["Si", 0.1664, 0.6664, 0.5552], ["Si", 0.3333, 0.0001, 0.5547], ["Si", 0.1667, 0.1671, 0.5549], ["Si", 0.3325, 0.4996, 0.555], ["Si", 0.4992, 0.833, 0.5549], ["Si", 0.5002, 0.3343, 0.5546], ["Si", 0.6657, 0.6667, 0.555], ["Si", 0.8332, 1.0, 0.5546], ["Si", 0.6663, 0.167, 0.5547], ["Si", 0.8335, 0.5004, 0.554], ["Si", 0.0009, 0.8345, 0.5551], ["Si", 0.0002, 0.3341, 0.5551], ["C", 0.1667, 0.5, 0.5407], ["C", 0.3333, 0.8333, 0.5407], ["C", 0.1667, 1.0, 0.5407], ["C", 0.3333, 0.3333, 0.5407], ["C", 0.5, 0.6667, 0.5407], ["C", 0.5, 0.1667, 0.5407], ["C", 0.6667, 0.5, 0.5407], ["C", 0.8333, 0.8333, 0.5407], ["C", 0.6667, 1.0, 0.5407], ["C", 0.8333, 0.3333, 0.5407], ["C", 0.0, 0.6667, 0.5407], ["C", 0.0, 0.1667, 0.5407], ["Si", 0.1667, 0.5, 0.4985], ["Si", 0.3333, 0.8333, 0.4985], ["Si", 0.1667, 1.0, 0.4985], ["Si", 0.3333, 0.3333, 0.4985], ["Si", 0.5, 0.6667, 0.4985], ["Si", 0.5, 0.1667, 0.4985], ["Si", 0.6667, 0.5, 0.4985], ["Si", 0.8333, 0.8333, 0.4985], ["Si", 0.6667, 1.0, 0.4985], ["Si", 0.8333, 0.3333, 0.4985], ["Si", 0.0, 0.6667, 0.4985], ["Si", 0.0, 0.1667, 0.4985], ["C", 0.1667, 0.6667, 0.4845], ["C", 0.3333, 0.0, 0.4845], ["C", 0.1667, 0.1667, 0.4845], ["C", 0.3333, 0.5, 0.4845], ["C", 0.5, 0.8333, 0.4845], ["C", 0.5, 0.3333, 0.4845], ["C", 0.6667, 0.6667, 0.4845], ["C", 0.8333, 0.0, 0.4845], ["C", 0.6667, 0.1667, 0.4845], ["C", 0.8333, 0.5, 0.4845], ["C", 0.0, 0.8333, 0.4845], ["C", 0.0, 0.3333, 0.4845], ["Si", 0.1667, 0.6667, 0.4424], ["Si", 0.3333, 0.0, 0.4424], ["Si", 0.1667, 0.1667, 0.4424], ["Si", 0.3333, 0.5, 0.4424], ["Si", 0.5, 0.8333, 0.4424], ["Si", 0.5, 0.3333, 0.4424], ["Si", 0.6667, 0.6667, 0.4424], ["Si", 0.8333, 0.0, 0.4424], ["Si", 0.6667, 0.1667, 0.4424], ["Si", 0.8333, 0.5, 0.4424], ["Si", 0.0, 0.8333, 0.4424], ["Si", 0.0, 0.3333, 0.4424], ["C", 1.0, 0.5, 0.4285], ["C", 0.1667, 0.8333, 0.4285], ["C", 0.0, 0.0, 0.4285], ["C", 0.1667, 0.3333, 0.4285], ["C", 0.3333, 0.6667, 0.4285], ["C", 0.3333, 0.1667, 0.4285], ["C", 0.5, 0.5, 0.4285], ["C", 0.6667, 0.8333, 0.4285], ["C", 0.5, 1.0, 0.4285], ["C", 0.6667, 0.3333, 0.4285], ["C", 0.8333, 0.6667, 0.4285], ["C", 0.8333, 0.1667, 0.4285], ["Si", 1.0, 0.5, 0.3863], ["Si", 0.1667, 0.8333, 0.3863], ["Si", 0.0, 0.0, 0.3863], ["Si", 0.1667, 0.3333, 0.3863], ["Si", 0.3333, 0.6667, 0.3863], ["Si", 0.3333, 0.1667, 0.3863], ["Si", 0.5, 0.5, 0.3863], ["Si", 0.6667, 0.8333, 0.3863], ["Si", 0.5, 1.0, 0.3863], ["Si", 0.6667, 0.3333, 0.3863], ["Si", 0.8333, 0.6667, 0.3863], ["Si", 0.8333, 0.1667, 0.3863], ["C", 0.1667, 0.6667, 0.3722], ["C", 0.3333, 0.0, 0.3722], ["C", 0.1667, 0.1667, 0.3722], ["C", 0.3333, 0.5, 0.3722], ["C", 0.5, 0.8333, 0.3722], ["C", 0.5, 0.3333, 0.3722], ["C", 0.6667, 0.6667, 0.3722], ["C", 0.8333, 0.0, 0.3722], ["C", 0.6667, 0.1667, 0.3722], ["C", 0.8333, 0.5, 0.3722], ["C", 0.0, 0.8333, 0.3722], ["C", 0.0, 0.3333, 0.3722], ["H", 0.1667, 0.6667, 0.3484], ["H", 0.3333, 0.0, 0.3484], ["H", 0.1667, 0.1667, 0.3484], ["H", 0.3333, 0.5, 0.3484], ["H", 0.5, 0.8333, 0.3484], ["H", 0.5, 0.3333, 0.3484], ["H", 0.6667, 0.6667, 0.3484], ["H", 0.8333, 0.0, 0.3484], ["H", 0.6667, 0.1667, 0.3484], ["H", 0.8333, 0.5, 0.3484], ["H", 0.0, 0.8333, 0.3484], ["H", 0.0, 0.3333, 0.3484], ["Si", 0.0042, 0.5091, 0.0001], ["Si", 0.1636, 0.8345, 0.0006], ["Si", 0.0018, 0.0041, 0.9988], ["Si", 0.1655, 0.3358, 0.0004], ["Si", 0.3373, 0.6705, 0.9983], ["Si", 0.3314, 0.1683, 0.0003], ["Si", 0.4997, 0.5011, 0.0], ["Si", 0.676, 0.8411, 0.9973], ["Si", 0.5056, 0.0062, 0.9992], ["Si", 0.669, 0.3327, 0.0008], ["Si", 0.8274, 0.661, 0.9998], ["Si", 0.8359, 0.1704, 0.0002], ["C", 0.171, 0.6711, 0.0139], ["C", 0.334, 0.001, 0.0131], ["C", 0.166, 0.1688, 0.0145], ["C", 0.3339, 0.5027, 0.0136], ["C", 0.5048, 0.8369, 0.012], ["C", 0.5014, 0.3345, 0.0137], ["C", 0.6658, 0.6698, 0.0132], ["C", 0.8372, 0.0046, 0.0139], ["C", 0.6693, 0.1683, 0.015], ["C", 0.8352, 0.5004, 0.0147], ["C", 0.9961, 0.8336, 0.0134], ["C", 0.0005, 0.3396, 0.0138], ["Si", 0.1676, 0.6672, 0.056], ["Si", 0.3336, 1.0, 0.0557], ["Si", 0.1661, 0.1668, 0.0561], ["Si", 0.3335, 0.5007, 0.0558], ["Si", 0.5012, 0.8339, 0.055], ["Si", 0.5002, 0.3335, 0.0559], ["Si", 0.6666, 0.6678, 0.0556], ["Si", 0.8339, 0.0005, 0.0558], ["Si", 0.6672, 0.1668, 0.0564], ["Si", 0.8339, 0.4999, 0.0563], ["Si", 0.9989, 0.8335, 0.0557], ["Si", 0.9997, 0.3345, 0.056], ["C", 0.1667, 0.5, 0.07], ["C", 0.3333, 0.8333, 0.07], ["C", 0.1667, 1.0, 0.07], ["C", 0.3333, 0.3333, 0.07], ["C", 0.5, 0.6667, 0.07], ["C", 0.5, 0.1667, 0.07], ["C", 0.6667, 0.5, 0.07], ["C", 0.8333, 0.8333, 0.07], ["C", 0.6667, 1.0, 0.07], ["C", 0.8333, 0.3333, 0.07], ["C", 0.0, 0.6667, 0.07], ["C", 0.0, 0.1667, 0.07], ["Si", 0.1667, 0.5, 0.1122], ["Si", 0.3333, 0.8333, 0.1122], ["Si", 0.1667, 1.0, 0.1122], ["Si", 0.3333, 0.3333, 0.1122], ["Si", 0.5, 0.6667, 0.1122], ["Si", 0.5, 0.1667, 0.1122], ["Si", 0.6667, 0.5, 0.1122], ["Si", 0.8333, 0.8333, 0.1122], ["Si", 0.6667, 1.0, 0.1122], ["Si", 0.8333, 0.3333, 0.1122], ["Si", 0.0, 0.6667, 0.1122], ["Si", 0.0, 0.1667, 0.1122], ["C", 0.1667, 0.6667, 0.1263], ["C", 0.3333, 0.0, 0.1263], ["C", 0.1667, 0.1667, 0.1263], ["C", 0.3333, 0.5, 0.1263], ["C", 0.5, 0.8333, 0.1263], ["C", 0.5, 0.3333, 0.1263], ["C", 0.6667, 0.6667, 0.1263], ["C", 0.8333, 0.0, 0.1263], ["C", 0.6667, 0.1667, 0.1263], ["C", 0.8333, 0.5, 0.1263], ["C", 0.0, 0.8333, 0.1263], ["C", 0.0, 0.3333, 0.1263], ["Si", 0.1667, 0.6667, 0.1684], ["Si", 0.3333, 0.0, 0.1684], ["Si", 0.1667, 0.1667, 0.1684], ["Si", 0.3333, 0.5, 0.1684], ["Si", 0.5, 0.8333, 0.1684], ["Si", 0.5, 0.3333, 0.1684], ["Si", 0.6667, 0.6667, 0.1684], ["Si", 0.8333, 0.0, 0.1684], ["Si", 0.6667, 0.1667, 0.1684], ["Si", 0.8333, 0.5, 0.1684], ["Si", 0.0, 0.8333, 0.1684], ["Si", 0.0, 0.3333, 0.1684], ["C", 1.0, 0.5, 0.1823], ["C", 0.1667, 0.8333, 0.1823], ["C", 0.0, 0.0, 0.1823], ["C", 0.1667, 0.3333, 0.1823], ["C", 0.3333, 0.6667, 0.1823], ["C", 0.3333, 0.1667, 0.1823], ["C", 0.5, 0.5, 0.1823], ["C", 0.6667, 0.8333, 0.1823], ["C", 0.5, 1.0, 0.1823], ["C", 0.6667, 0.3333, 0.1823], ["C", 0.8333, 0.6667, 0.1823], ["C", 0.8333, 0.1667, 0.1823], ["Si", 1.0, 0.5, 0.2245], ["Si", 0.1667, 0.8333, 0.2245], ["Si", 0.0, 0.0, 0.2245], ["Si", 0.1667, 0.3333, 0.2245], ["Si", 0.3333, 0.6667, 0.2245], ["Si", 0.3333, 0.1667, 0.2245], ["Si", 0.5, 0.5, 0.2245], ["Si", 0.6667, 0.8333, 0.2245], ["Si", 0.5, 1.0, 0.2245], ["Si", 0.6667, 0.3333, 0.2245], ["Si", 0.8333, 0.6667, 0.2245], ["Si", 0.8333, 0.1667, 0.2245], ["C", 0.1667, 0.6667, 0.2385], ["C", 0.3333, 0.0, 0.2385], ["C", 0.1667, 0.1667, 0.2385], ["C", 0.3333, 0.5, 0.2385], ["C", 0.5, 0.8333, 0.2385], ["C", 0.5, 0.3333, 0.2385], ["C", 0.6667, 0.6667, 0.2385], ["C", 0.8333, 0.0, 0.2385], ["C", 0.6667, 0.1667, 0.2385], ["C", 0.8333, 0.5, 0.2385], ["C", 0.0, 0.8333, 0.2385], ["C", 0.0, 0.3333, 0.2385], ["H", 0.1667, 0.6667, 0.2624], ["H", 0.3333, 0.0, 0.2624], ["H", 0.1667, 0.1667, 0.2624], ["H", 0.3333, 0.5, 0.2624], ["H", 0.5, 0.8333, 0.2624], ["H", 0.5, 0.3333, 0.2624], ["H", 0.6667, 0.6667, 0.2624], ["H", 0.8333, 0.0, 0.2624], ["H", 0.6667, 0.1667, 0.2624], ["H", 0.8333, 0.5, 0.2624], ["H", 0.0, 0.8333, 0.2624], ["H", 0.0, 0.3333, 0.2624], ["Ti", 0.4976, 0.2858, 0.8791], ["O", 0.4839, 0.4107, 0.8106], ["O", 0.871, 0.9179, 0.897], ["O", 0.335, 0.656, 0.6487], ["Ti", 0.3984, 0.2062, 0.6852], ["Ti", 0.5927, 0.6962, 0.7437], ["O", 0.7489, 0.8174, 0.7247], ["O", 0.5307, 0.0331, 0.9635], ["Ti", 0.9159, 0.4684, 0.7646], ["O", 0.475, 0.4935, 0.6479], ["O", 0.461, 0.8752, 0.9134], ["O", 0.9925, 0.167, 0.7672], ["O", 0.2446, 0.74, 0.7059], ["O", 0.9473, 0.9179, 0.7654], ["Si", 0.8645, 0.8736, 0.8627], ["O", 0.6057, 0.2764, 0.8501], ["O", 0.9465, 0.3675, 0.7944], ["O", 0.0519, 0.1143, 0.7087], ["O", 0.3512, 0.1803, 0.6463], ["Ti", 0.4859, 0.4756, 0.924], ["O", 0.6774, 0.3259, 0.9644], ["O", 0.1404, 0.8206, 0.9644], ["O", 0.5308, 0.947, 0.7008], ["O", 0.085, 0.6501, 0.8439], ["O", 0.4513, 0.156, 0.804], ["O", 0.2212, 0.5355, 0.8117], ["O", 0.3222, 0.6434, 0.8729], ["Si", 0.8255, 0.5131, 0.66], ["O", 0.504, 0.999, 0.6477], ["Si", 0.9608, 0.6848, 0.8337], ["Ti", 0.268, 0.6873, 0.8353], ["O", 0.3365, 0.8564, 0.8097], ["O", 0.1762, 0.4629, 0.6978], ["O", 0.7102, 0.8626, 0.9614], ["Ti", 0.0219, 0.0691, 0.7975], ["O", 0.3746, 0.9476, 0.863], ["O", 0.9994, 0.0246, 0.648], ["Ti", 0.7899, 0.4824, 0.9354], ["O", 0.4869, 0.4656, 0.8703], ["O", 0.0253, 0.1759, 0.919], ["O", 0.8358, 0.3643, 0.7325], ["O", 0.0155, 0.5355, 0.9621], ["O", 0.8047, 0.6219, 0.9647], ["O", 0.3445, 0.3359, 0.7013], ["Ti", 0.4713, 0.0167, 0.827], ["Si", 0.5469, 0.9479, 0.7378], ["O", 0.326, 0.1896, 0.8574], ["O", 0.9674, 0.5042, 0.6478], ["Si", 0.3803, 0.3726, 0.7374], ["O", 0.634, 0.4435, 0.9114], ["O", 0.2048, 0.7508, 0.9158], ["O", 0.8275, 0.1592, 0.6468], ["O", 0.8385, 0.3407, 0.9219], ["O", 0.5575, 0.4945, 0.7395], ["O", 0.7295, 0.0555, 0.9148], ["Ti", 0.3409, 0.6816, 0.9202], ["O", 0.0077, 0.0142, 0.9619], ["Ti", 0.6698, 0.9997, 0.6692], ["Ti", 0.3426, 0.512, 0.6737], ["Ti", 0.3244, 0.8769, 0.6787], ["O", 0.0072, 0.7663, 0.8019], ["Ti", 0.8431, 0.9951, 0.9321], ["O", 0.4935, 0.495, 0.9637], ["O", 0.4744, 0.7113, 0.8289], ["O", 0.2941, 0.4431, 0.7535], ["O", 0.3086, 0.022, 0.6967], ["O", 0.6844, 0.3649, 0.6464], ["O", 0.1572, 0.2623, 0.8127], ["O", 0.9097, 0.6409, 0.7514], ["O", 0.8335, 0.6569, 0.6454], ["Ti", 0.4921, 0.6327, 0.8671], ["Ti", 0.7023, 0.425, 0.7261], ["O", 0.5141, 0.1543, 0.9075], ["Ti", 0.3266, 0.0521, 0.7677], ["Si", 0.0039, 0.798, 0.7667], ["Ti", 0.3195, 0.2369, 0.8198], ["O", 0.6657, 0.8549, 0.6477], ["O", 0.8053, 0.5329, 0.6945], ["Ti", 0.2606, 0.5961, 0.7261], ["O", 0.1519, 0.3343, 0.9646], ["O", 0.7989, 0.5469, 0.8291], ["Ti", 0.6646, 0.1568, 0.935], ["O", 0.9586, 0.7961, 0.8581], ["O", 0.1583, 0.3235, 0.649], ["O", 0.3132, 0.1625, 0.9646], ["O", 0.1881, 0.0566, 0.7995], ["O", 0.8888, 0.9729, 0.831], ["O", 0.7074, 0.3986, 0.7752], ["O", 0.6914, 0.7674, 0.8556], ["Ti", 0.0259, 0.3374, 0.9343], ["O", 0.1172, 0.5348, 0.756], ["O", 0.8408, 0.1741, 0.9635], ["Ti", 0.6553, 0.8417, 0.8172], ["Ti", 0.3526, 0.9546, 0.9023], ["O", 0.1662, 0.4869, 0.9171], ["Ti", 0.6418, 0.3901, 0.8126], ["Ti", 0.8809, 0.0223, 0.7351], ["O", 0.1947, 0.839, 0.6479], ["Ti", 0.1236, 0.395, 0.7853], ["O", 0.2094, 0.011, 0.9129], ["O", 0.6577, 0.7546, 0.7826], ["O", 0.4706, 0.0305, 0.7523], ["O", 0.7151, 0.0246, 0.7481], ["O", 0.4638, 0.776, 0.7478], ["O", 0.57, 0.276, 0.7051], ["Si", 0.0757, 0.6915, 0.9401], ["O", 0.3471, 0.2196, 0.7517], ["O", 0.6313, 1.0, 0.8194], ["O", 0.3379, 0.6733, 0.9618], ["O", 0.5016, 0.6483, 0.9104], ["Ti", 0.1865, 0.1363, 0.9339], ["O", 0.3362, 0.305, 0.9146], ["O", 0.9402, 0.6419, 0.9184], ["Ti", 0.0054, 0.159, 0.674], ["O", 0.4437, 0.6204, 0.7054], ["O", 0.1694, 0.8876, 0.7545], ["O", 0.8207, 0.0704, 0.696]]}, "structure_after_r2scan": {"lattice_angstrom": [[9.228, 5.328, 0.0], [-9.228, 5.328, 0.0], [0.0, 0.0, 44.869]], "sites_fractional": [["Si", 0.9946, 0.4999, 0.6114], ["Si", 0.1697, 0.8319, 0.6119], ["Si", 0.9997, 0.0019, 0.6112], ["Si", 0.1646, 0.3299, 0.6114], ["Si", 0.331, 0.662, 0.612], ["Si", 0.335, 0.1668, 0.6099], ["Si", 0.4953, 0.4971, 0.6114], ["Si", 0.6651, 0.8337, 0.6104], ["Si", 0.498, 0.998, 0.6106], ["Si", 0.6668, 0.3363, 0.6097], ["Si", 0.8322, 0.6664, 0.6097], ["Si", 0.8317, 0.1658, 0.6102], ["C", 0.165, 0.6638, 0.5978], ["C", 0.3331, 0.9991, 0.5968], ["C", 0.1668, 0.1658, 0.597], ["C", 0.3299, 0.4971, 0.5969], ["C", 0.4969, 0.8308, 0.5971], ["C", 0.4998, 0.3339, 0.5965], ["C", 0.6641, 0.6661, 0.5976], ["C", 0.8326, 0.9994, 0.5965], ["C", 0.6649, 0.1664, 0.5973], ["C", 0.8325, 0.5007, 0.5951], ["C", 0.0017, 0.8348, 0.5983], ["C", 0.9988, 0.3336, 0.5979], ["Si", 0.1662, 0.6658, 0.5552], ["Si", 0.3333, 0.9995, 0.5547], ["Si", 0.1667, 0.1666, 0.5548], ["Si", 0.3323, 0.4993, 0.5549], ["Si", 0.499, 0.8324, 0.5549], ["Si", 0.5, 0.3337, 0.5546], ["Si", 0.6657, 0.6663, 0.555], ["Si", 0.8333, 0.9997, 0.5546], ["Si", 0.6661, 0.1665, 0.5548], ["Si", 0.8333, 0.5, 0.5541], ["Si", 0.0008, 0.8339, 0.5552], ["Si", 0.0, 0.3337, 0.5551], ["C", 0.1667, 0.5, 0.5407], ["C", 0.3333, 0.8333, 0.5407], ["C", 0.1667, 1.0, 0.5407], ["C", 0.3333, 0.3333, 0.5407], ["C", 0.5, 0.6667, 0.5407], ["C", 0.5, 0.1667, 0.5407], ["C", 0.6667, 0.5, 0.5407], ["C", 0.8333, 0.8333, 0.5407], ["C", 0.6667, 1.0, 0.5407], ["C", 0.8333, 0.3333, 0.5407], ["C", 0.0, 0.6667, 0.5407], ["C", 0.0, 0.1667, 0.5407], ["Si", 0.1667, 0.5, 0.4985], ["Si", 0.3333, 0.8333, 0.4985], ["Si", 0.1667, 1.0, 0.4985], ["Si", 0.3333, 0.3333, 0.4985], ["Si", 0.5, 0.6667, 0.4985], ["Si", 0.5, 0.1667, 0.4985], ["Si", 0.6667, 0.5, 0.4985], ["Si", 0.8333, 0.8333, 0.4985], ["Si", 0.6667, 1.0, 0.4985], ["Si", 0.8333, 0.3333, 0.4985], ["Si", 0.0, 0.6667, 0.4985], ["Si", 0.0, 0.1667, 0.4985], ["C", 0.1667, 0.6667, 0.4845], ["C", 0.3333, 0.0, 0.4845], ["C", 0.1667, 0.1667, 0.4845], ["C", 0.3333, 0.5, 0.4845], ["C", 0.5, 0.8333, 0.4845], ["C", 0.5, 0.3333, 0.4845], ["C", 0.6667, 0.6667, 0.4845], ["C", 0.8333, 0.0, 0.4845], ["C", 0.6667, 0.1667, 0.4845], ["C", 0.8333, 0.5, 0.4845], ["C", 0.0, 0.8333, 0.4845], ["C", 0.0, 0.3333, 0.4845], ["Si", 0.1667, 0.6667, 0.4424], ["Si", 0.3333, 0.0, 0.4424], ["Si", 0.1667, 0.1667, 0.4424], ["Si", 0.3333, 0.5, 0.4424], ["Si", 0.5, 0.8333, 0.4424], ["Si", 0.5, 0.3333, 0.4424], ["Si", 0.6667, 0.6667, 0.4424], ["Si", 0.8333, 0.0, 0.4424], ["Si", 0.6667, 0.1667, 0.4424], ["Si", 0.8333, 0.5, 0.4424], ["Si", 0.0, 0.8333, 0.4424], ["Si", 0.0, 0.3333, 0.4424], ["C", 1.0, 0.5, 0.4285], ["C", 0.1667, 0.8333, 0.4285], ["C", 0.0, 0.0, 0.4285], ["C", 0.1667, 0.3333, 0.4285], ["C", 0.3333, 0.6667, 0.4285], ["C", 0.3333, 0.1667, 0.4285], ["C", 0.5, 0.5, 0.4285], ["C", 0.6667, 0.8333, 0.4285], ["C", 0.5, 1.0, 0.4285], ["C", 0.6667, 0.3333, 0.4285], ["C", 0.8333, 0.6667, 0.4285], ["C", 0.8333, 0.1667, 0.4285], ["Si", 1.0, 0.5, 0.3863], ["Si", 0.1667, 0.8333, 0.3863], ["Si", 0.0, 0.0, 0.3863], ["Si", 0.1667, 0.3333, 0.3863], ["Si", 0.3333, 0.6667, 0.3863], ["Si", 0.3333, 0.1667, 0.3863], ["Si", 0.5, 0.5, 0.3863], ["Si", 0.6667, 0.8333, 0.3863], ["Si", 0.5, 1.0, 0.3863], ["Si", 0.6667, 0.3333, 0.3863], ["Si", 0.8333, 0.6667, 0.3863], ["Si", 0.8333, 0.1667, 0.3863], ["C", 0.1667, 0.6667, 0.3722], ["C", 0.3333, 0.0, 0.3722], ["C", 0.1667, 0.1667, 0.3722], ["C", 0.3333, 0.5, 0.3722], ["C", 0.5, 0.8333, 0.3722], ["C", 0.5, 0.3333, 0.3722], ["C", 0.6667, 0.6667, 0.3722], ["C", 0.8333, 0.0, 0.3722], ["C", 0.6667, 0.1667, 0.3722], ["C", 0.8333, 0.5, 0.3722], ["C", 0.0, 0.8333, 0.3722], ["C", 0.0, 0.3333, 0.3722], ["H", 0.1667, 0.6667, 0.3484], ["H", 0.3333, 0.0, 0.3484], ["H", 0.1667, 0.1667, 0.3484], ["H", 0.3333, 0.5, 0.3484], ["H", 0.5, 0.8333, 0.3484], ["H", 0.5, 0.3333, 0.3484], ["H", 0.6667, 0.6667, 0.3484], ["H", 0.8333, 0.0, 0.3484], ["H", 0.6667, 0.1667, 0.3484], ["H", 0.8333, 0.5, 0.3484], ["H", 0.0, 0.8333, 0.3484], ["H", 0.0, 0.3333, 0.3484], ["Si", 0.0039, 0.5065, 0.0005], ["Si", 0.1634, 0.8321, 0.0008], ["Si", 0.0015, 0.001, 0.9991], ["Si", 0.165, 0.3333, 0.0005], ["Si", 0.3368, 0.6678, 0.9988], ["Si", 0.3309, 0.1659, 0.0004], ["Si", 0.4989, 0.4983, 0.0006], ["Si", 0.675, 0.8379, 0.9976], ["Si", 0.5046, 0.0035, 0.9993], ["Si", 0.6686, 0.3306, 0.0009], ["Si", 0.8267, 0.6583, 0.9997], ["Si", 0.8356, 0.1678, 0.0005], ["C", 0.1708, 0.6691, 0.014], ["C", 0.3336, 0.999, 0.0131], ["C", 0.1659, 0.1668, 0.0144], ["C", 0.3332, 0.5003, 0.0137], ["C", 0.5043, 0.8349, 0.012], ["C", 0.501, 0.3321, 0.0137], ["C", 0.6655, 0.6674, 0.0132], ["C", 0.8368, 0.0021, 0.0138], ["C", 0.6688, 0.1661, 0.0148], ["C", 0.8348, 0.4984, 0.0147], ["C", 0.9959, 0.831, 0.0133], ["C", 0.0003, 0.3373, 0.0138], ["Si", 0.1676, 0.6669, 0.0561], ["Si", 0.3335, 0.9996, 0.0557], ["Si", 0.1661, 0.1664, 0.0561], ["Si", 0.3333, 0.5002, 0.0559], ["Si", 0.5011, 0.8335, 0.0551], ["Si", 0.5001, 0.3329, 0.056], ["Si", 0.6665, 0.6673, 0.0556], ["Si", 0.8338, 0.0001, 0.0558], ["Si", 0.6671, 0.1663, 0.0563], ["Si", 0.8338, 0.4995, 0.0563], ["Si", 0.9986, 0.8329, 0.0557], ["Si", 0.9996, 0.3341, 0.056], ["C", 0.1667, 0.5, 0.07], ["C", 0.3333, 0.8333, 0.07], ["C", 0.1667, 1.0, 0.07], ["C", 0.3333, 0.3333, 0.07], ["C", 0.5, 0.6667, 0.07], ["C", 0.5, 0.1667, 0.07], ["C", 0.6667, 0.5, 0.07], ["C", 0.8333, 0.8333, 0.07], ["C", 0.6667, 1.0, 0.07], ["C", 0.8333, 0.3333, 0.07], ["C", 0.0, 0.6667, 0.07], ["C", 0.0, 0.1667, 0.07], ["Si", 0.1667, 0.5, 0.1122], ["Si", 0.3333, 0.8333, 0.1122], ["Si", 0.1667, 1.0, 0.1122], ["Si", 0.3333, 0.3333, 0.1122], ["Si", 0.5, 0.6667, 0.1122], ["Si", 0.5, 0.1667, 0.1122], ["Si", 0.6667, 0.5, 0.1122], ["Si", 0.8333, 0.8333, 0.1122], ["Si", 0.6667, 1.0, 0.1122], ["Si", 0.8333, 0.3333, 0.1122], ["Si", 0.0, 0.6667, 0.1122], ["Si", 0.0, 0.1667, 0.1122], ["C", 0.1667, 0.6667, 0.1263], ["C", 0.3333, 0.0, 0.1263], ["C", 0.1667, 0.1667, 0.1263], ["C", 0.3333, 0.5, 0.1263], ["C", 0.5, 0.8333, 0.1263], ["C", 0.5, 0.3333, 0.1263], ["C", 0.6667, 0.6667, 0.1263], ["C", 0.8333, 0.0, 0.1263], ["C", 0.6667, 0.1667, 0.1263], ["C", 0.8333, 0.5, 0.1263], ["C", 0.0, 0.8333, 0.1263], ["C", 0.0, 0.3333, 0.1263], ["Si", 0.1667, 0.6667, 0.1684], ["Si", 0.3333, 0.0, 0.1684], ["Si", 0.1667, 0.1667, 0.1684], ["Si", 0.3333, 0.5, 0.1684], ["Si", 0.5, 0.8333, 0.1684], ["Si", 0.5, 0.3333, 0.1684], ["Si", 0.6667, 0.6667, 0.1684], ["Si", 0.8333, 0.0, 0.1684], ["Si", 0.6667, 0.1667, 0.1684], ["Si", 0.8333, 0.5, 0.1684], ["Si", 0.0, 0.8333, 0.1684], ["Si", 0.0, 0.3333, 0.1684], ["C", 1.0, 0.5, 0.1823], ["C", 0.1667, 0.8333, 0.1823], ["C", 0.0, 0.0, 0.1823], ["C", 0.1667, 0.3333, 0.1823], ["C", 0.3333, 0.6667, 0.1823], ["C", 0.3333, 0.1667, 0.1823], ["C", 0.5, 0.5, 0.1823], ["C", 0.6667, 0.8333, 0.1823], ["C", 0.5, 1.0, 0.1823], ["C", 0.6667, 0.3333, 0.1823], ["C", 0.8333, 0.6667, 0.1823], ["C", 0.8333, 0.1667, 0.1823], ["Si", 1.0, 0.5, 0.2245], ["Si", 0.1667, 0.8333, 0.2245], ["Si", 0.0, 0.0, 0.2245], ["Si", 0.1667, 0.3333, 0.2245], ["Si", 0.3333, 0.6667, 0.2245], ["Si", 0.3333, 0.1667, 0.2245], ["Si", 0.5, 0.5, 0.2245], ["Si", 0.6667, 0.8333, 0.2245], ["Si", 0.5, 1.0, 0.2245], ["Si", 0.6667, 0.3333, 0.2245], ["Si", 0.8333, 0.6667, 0.2245], ["Si", 0.8333, 0.1667, 0.2245], ["C", 0.1667, 0.6667, 0.2385], ["C", 0.3333, 0.0, 0.2385], ["C", 0.1667, 0.1667, 0.2385], ["C", 0.3333, 0.5, 0.2385], ["C", 0.5, 0.8333, 0.2385], ["C", 0.5, 0.3333, 0.2385], ["C", 0.6667, 0.6667, 0.2385], ["C", 0.8333, 0.0, 0.2385], ["C", 0.6667, 0.1667, 0.2385], ["C", 0.8333, 0.5, 0.2385], ["C", 0.0, 0.8333, 0.2385], ["C", 0.0, 0.3333, 0.2385], ["H", 0.1667, 0.6667, 0.2624], ["H", 0.3333, 0.0, 0.2624], ["H", 0.1667, 0.1667, 0.2624], ["H", 0.3333, 0.5, 0.2624], ["H", 0.5, 0.8333, 0.2624], ["H", 0.5, 0.3333, 0.2624], ["H", 0.6667, 0.6667, 0.2624], ["H", 0.8333, 0.0, 0.2624], ["H", 0.6667, 0.1667, 0.2624], ["H", 0.8333, 0.5, 0.2624], ["H", 0.0, 0.8333, 0.2624], ["H", 0.0, 0.3333, 0.2624], ["Ti", 0.5013, 0.2757, 0.8787], ["O", 0.4798, 0.3845, 0.8078], ["O", 0.8715, 0.9076, 0.8971], ["O", 0.3329, 0.6516, 0.6489], ["Ti", 0.3933, 0.1855, 0.6849], ["Ti", 0.593, 0.6753, 0.7435], ["O", 0.7467, 0.7982, 0.7241], ["O", 0.5285, 0.0268, 0.9632], ["Ti", 0.9099, 0.4417, 0.7641], ["O", 0.4742, 0.4887, 0.6475], ["O", 0.4609, 0.8618, 0.9122], ["O", 0.9914, 0.1448, 0.7669], ["O", 0.2451, 0.7206, 0.7058], ["O", 0.948, 0.8984, 0.7641], ["Si", 0.8578, 0.8534, 0.8634], ["O", 0.6081, 0.2657, 0.8495], ["O", 0.9382, 0.3384, 0.7936], ["O", 0.0511, 0.1012, 0.7084], ["O", 0.3468, 0.1706, 0.6462], ["Ti", 0.4835, 0.4607, 0.9251], ["O", 0.678, 0.3217, 0.9644], ["O", 0.1416, 0.8167, 0.9645], ["O", 0.5298, 0.9279, 0.7005], ["O", 0.0745, 0.6247, 0.8424], ["O", 0.4473, 0.1294, 0.8038], ["O", 0.2114, 0.5009, 0.8122], ["O", 0.3169, 0.6286, 0.8719], ["Si", 0.8229, 0.5065, 0.6602], ["O", 0.5031, 0.9923, 0.6479], ["Si", 0.952, 0.6635, 0.8331], ["Ti", 0.2559, 0.6551, 0.8348], ["O", 0.3279, 0.8239, 0.8096], ["O", 0.1698, 0.4428, 0.6977], ["O", 0.7084, 0.857, 0.9614], ["Ti", 0.0188, 0.0448, 0.7974], ["O", 0.3766, 0.9395, 0.8626], ["O", 0.9996, 0.0203, 0.6479], ["Ti", 0.7912, 0.4784, 0.9356], ["O", 0.4889, 0.4504, 0.8678], ["O", 0.0236, 0.1673, 0.9191], ["O", 0.8375, 0.3457, 0.7306], ["O", 0.0149, 0.5317, 0.9623], ["O", 0.8018, 0.6168, 0.9645], ["O", 0.3422, 0.3172, 0.7005], ["Ti", 0.4623, 0.9863, 0.8261], ["Si", 0.5462, 0.9265, 0.7374], ["O", 0.3257, 0.1742, 0.8574], ["O", 0.9656, 0.4999, 0.6478], ["Si", 0.3777, 0.3524, 0.7365], ["O", 0.6326, 0.4326, 0.911], ["O", 0.2057, 0.742, 0.9162], ["O", 0.827, 0.1555, 0.6471], ["O", 0.8386, 0.3354, 0.9221], ["O", 0.5548, 0.473, 0.7384], ["O", 0.7283, 0.0477, 0.9154], ["Ti", 0.3368, 0.6675, 0.9211], ["O", 0.0069, 0.0086, 0.962], ["Ti", 0.6703, 0.9935, 0.6689], ["Ti", 0.3382, 0.4998, 0.6724], ["Ti", 0.3228, 0.857, 0.678], ["O", 0.0065, 0.7628, 0.8036], ["Ti", 0.8411, 0.986, 0.9325], ["O", 0.4901, 0.4877, 0.9642], ["O", 0.4685, 0.6804, 0.8274], ["O", 0.2905, 0.4203, 0.7529], ["O", 0.307, 0.0011, 0.6965], ["O", 0.6826, 0.3595, 0.6462], ["O", 0.1501, 0.2345, 0.8127], ["O", 0.9097, 0.6184, 0.7542], ["O", 0.8302, 0.6503, 0.6459], ["Ti", 0.4852, 0.6126, 0.8665], ["Ti", 0.6965, 0.3982, 0.7255], ["O", 0.5155, 0.1447, 0.9074], ["Ti", 0.3254, 0.0322, 0.7668], ["Si", 0.0037, 0.7791, 0.7678], ["Ti", 0.3165, 0.2151, 0.8198], ["O", 0.6656, 0.8501, 0.6473], ["O", 0.8002, 0.5181, 0.6951], ["Ti", 0.2561, 0.5744, 0.726], ["O", 0.15, 0.3288, 0.9645], ["O", 0.7962, 0.5248, 0.8246], ["Ti", 0.6663, 0.1522, 0.9358], ["O", 0.9355, 0.7584, 0.8594], ["O", 0.1598, 0.3199, 0.6485], ["O", 0.3131, 0.1584, 0.9645], ["O", 0.1893, 0.0382, 0.7985], ["O", 0.8869, 0.9484, 0.831], ["O", 0.6974, 0.3643, 0.7726], ["O", 0.6828, 0.7546, 0.8569], ["Ti", 0.0231, 0.3272, 0.9345], ["O", 0.1117, 0.508, 0.7562], ["O", 0.8411, 0.1703, 0.9636], ["Ti", 0.6487, 0.8159, 0.8168], ["Ti", 0.3559, 0.945, 0.9025], ["O", 0.1643, 0.4788, 0.9171], ["Ti", 0.6357, 0.3622, 0.8108], ["Ti", 0.8795, 0.0029, 0.7344], ["O", 0.1938, 0.8297, 0.6478], ["Ti", 0.1149, 0.3654, 0.7846], ["O", 0.2114, 0.0009, 0.9134], ["O", 0.6593, 0.7324, 0.7821], ["O", 0.4694, 0.0077, 0.7524], ["O", 0.7143, 0.0045, 0.7479], ["O", 0.4643, 0.755, 0.7474], ["O", 0.5679, 0.2517, 0.7036], ["Si", 0.0767, 0.6867, 0.9406], ["O", 0.3471, 0.1988, 0.7501], ["O", 0.6249, 0.9727, 0.8185], ["O", 0.3367, 0.6666, 0.9621], ["O", 0.4919, 0.6266, 0.9098], ["Ti", 0.1853, 0.1258, 0.9341], ["O", 0.3326, 0.2954, 0.9138], ["O", 0.9418, 0.6378, 0.9186], ["Ti", 0.0055, 0.1522, 0.6741], ["O", 0.4371, 0.5989, 0.7049], ["O", 0.1687, 0.8641, 0.7551], ["O", 0.8204, 0.0557, 0.6958]]}, "definitions": "The barrier for holes is the channel's valence edge less the insulator's, and that for electrons is the insulator's conduction edge less the channel's. By our own rule, the glass's valence edge passes over one filled level for every 20 anions, which in oxides usually puts it 0.2 to 0.7 eV under the highest, and with nitrogen can put it further. Its conduction edge passes over up to as many empty levels that are spread over fewer than ten atoms.", "notes_on_the_results": {"known_limit": "Against 12 measured cases on GaN and SiC, ten of this method's conduction edges were within about 0.8 eV, as often high as low. MgO's was about 3 eV too low, and that of an oxide of Al and Ti 1.5 eV too high. So a change in the barrier for electrons between insulators was no better than predicting none. "}, "run_times": ["r²SCAN and HSE06 on the channel's crystal (8 atoms): 8 s on 16 vCPUs (Intel Xeon).", "melt, quench and vibrations of the glass with PET-MAD, 6 runs (105 atoms): 2,420 to 3,205 s each on 4 vCPUs (AMD EPYC).", "r²SCAN relaxation of the glass in the DFT code, 6 runs (105 atoms): 201 to 1,240 s each on 16 vCPUs (AMD EPYC, Intel Xeon).", "levels of the glass in the DFT code, once with HSE06 and twice with dielectric-dependent PBE0, 6 runs (105 atoms): 332 to 901 s each on 16 vCPUs (AMD EPYC, Intel Xeon).", "melt and quench of the insulator on the channel with PET-MAD, 10 runs (285 atoms): 580 to 1,775 s each on 16 vCPUs (AMD EPYC, Intel Xeon).", "r²SCAN relaxation of the stack in the DFT code, 10 runs (381 atoms): 153 to 373 s each on 16 vCPUs (AMD EPYC, Intel Xeon)."]}